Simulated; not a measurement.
{"formula": "LaCu2Al", "space_group": "P6_3/mmc", "property": "plasma frequency and Fermi velocity", "method": {"name": "r²SCAN", "program": "The DFT code and BoltzTraP2 26.3.1", "known_error": "In our tests on 28 metals, its plasma frequencies missed the measured ones by 13% in the median and were mostly too high, most of all in the magnets Fe and FeSn, at 1.7 and 2.6 times the measured."}, "notes": ["BoltzTraP2 interpolated the bands from 260 irreducible k-points. The sums over the Fermi surface are at 300 K, without spin–orbit coupling. The plasma frequency is Drude's, unscreened. All electrons are taken to have one mean free path λ, which isn't calculated. Correlations that make electrons heavier are left out."], "values": {"plasma_frequency_eV": 4.15, "rms_fermi_velocity_1e5_m_per_s": 4.31, "resistivity_times_mean_free_path_1e-16_ohm_m2": 14.6, "lowest_plasma_frequency_eV": 3.13, "highest_plasma_frequency_eV": 4.58, "resistivity_times_mean_free_path_along_best_axis_1e-16_ohm_m2": 13.7, "resistivity_times_mean_free_path_along_worst_axis_1e-16_ohm_m2": 16.6}, "structure": {"cell": {"a": 4.256, "c": 10.134}, "sites": [["La", "2c", "1/3", "2/3", 0.25], ["Cu", "4f", "1/3", "2/3", 0.544], ["Al", "2a", 0, 0, 0]], "relaxed_in": "r²SCAN", "starting_structure": "a calculated one from the Alexandria database"}, "ground_state": {"method": "r²SCAN", "program": "dft", "energy_above_hull_meV_per_atom": 8, "magnetic_order": "none"}, "notes_on_the_results": {"notes": ["The plasma frequency is 4.58 eV in the ab plane and 3.13 along c, with a root mean square of 4.15. On their own k-mesh, these sums have 0.71 states per eV and atom at the Fermi level.", "The resistivity times λ is 13.7 × 10⁻¹⁶ Ω m² in the ab plane and 16.6 along c, with a harmonic mean of 14.6."]}, "run_times": {"this_property": ["r²SCAN single point with band energies, 2 runs (8 atoms, 324 k-points): 12 s (bands at 48 k-points) and 14 s (bands at 120 k-points) on 4 vCPUs (AMD EPYC).", "r²SCAN single point with band energies, 3 runs (8 atoms, 324 k-points): from 10 s (bands at 260 k-points) to 13 s (bands at 320 k-points) on 16 vCPUs (AMD EPYC), summing to 33 s.", "BoltzTraP2, band interpolation and Boltzmann transport, 3 runs (8 atoms, 6 bands): from 6 s (260 irreducible k-points) to 8 s (120 irreducible k-points) on 4 vCPUs, summing to 21 s.", "Together these used 12 vCPU-minutes."]}}